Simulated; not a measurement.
{"formula": "C12H16O3S", "space_group": "P2_1", "property": "orbital make-up of the electronic states", "method": {"name": "r²SCAN+rVV10, with Löwdin's projections of the states", "program": "our DFT code", "known_error": "In our tests on 61 crystals, our DFT code and VASP agreed within 0.05 eV on a centre and 1 point on a share nine times in ten, but another choice of orbitals often changes a share by 10 to 60% of itself, and typically moves a centre by 0.1 eV, or by 0.3 for an early metal's d and 0.7 for a metal's p."}, "notes": ["Our DFT code projects the states on free atoms' orbitals, made orthogonal by Löwdin's method, and our own script averages over energy, so counts and shares are approximate.", "A shell's centre is the mean energy of the middle 80% of its filled states, over all its element's atoms, and its marks are the means around their 10% and 90% points. Its count includes its share of the bonds, so a formally empty shell has one too.", "What a shell has below the lowest energy that is counted, as in the 2s bands of N, O and F, is left out, so its count can be short.", "Energies are from the valence-band top, and states are counted down to −12 eV. A shell may have gaps between its marks, so its centre is a mean and needn't be a level. Weight in a distant band can pull a mark far out, and the centre too.", "The shares of the highest filled and the lowest empty state are means over any states that are degenerate with them. Those within 0.3 eV can differ, since a flatter band nearby can outweigh that state.", "The rest of the states lies in shells that aren't named, such as most elements' outer s, or in no orbital, as between the atoms.", "The remaining notes are on the crystal's structure and ground state.", "In a crystal of molecules, the gap in r²SCAN+rVV10 was typically 35 to 45% narrower than by G₀W₀ in our tests."], "values": {"filled_shells": {"C 2p": {"electrons_per_atom": 2.9, "centre_eV": -4.85, "lower_mark_eV": -8.9, "upper_mark_eV": -1.4}, "H 1s": {"electrons_per_atom": 0.7, "centre_eV": -5.3, "lower_mark_eV": -9.8, "upper_mark_eV": -2.2}, "O 2p": {"electrons_per_atom": 4.6, "centre_eV": -3.34, "lower_mark_eV": -8.3, "upper_mark_eV": -0.5}, "S 3p": {"electrons_per_atom": 2.8, "centre_eV": -4.54, "lower_mark_eV": -7.9, "upper_mark_eV": -0.4}}, "shares_within_0.3_eV_of_the_valence_band_top_percent": {"O 2p": 40, "C 2p": 29, "S 3p": 19, "H 1s": 3, "the rest": 9}, "shares_within_0.3_eV_of_the_conduction_band_bottom_percent": {"C 2p": 84, "H 1s": 4, "S 3p": 3, "O 2p": 1, "the rest": 9}, "shares_of_the_highest_filled_state_percent": {"O 2p": 39, "C 2p": 31, "S 3p": 18, "H 1s": 4, "the rest": 8}, "shares_of_the_lowest_empty_state_percent": {"C 2p": 85, "H 1s": 3, "S 3p": 2, "O 2p": 1, "the rest": 9}}, "structure": {"cell": {"a": 7.754, "b": 5.62, "c": 12.993, "beta": 100.46}, "sites": [["C", "2a", 0.0152, 0, 0.4062], ["C", "2a", 0.0785, 0.4233, 0.3091], ["C", "2a", 0.0925, 0.8438, 0.6948], ["C", "2a", 0.1252, 0.633, 0.6462], ["C", "2a", 0.1576, 0.9515, 0.1425], ["C", "2a", 0.1881, 0.0755, 0.4105], ["C", "2a", 0.2176, 0.2889, 0.361], ["C", "2a", 0.2448, 0.9686, 0.8928], ["C", "2a", 0.2795, 0.6811, 0.0422], ["C", "2a", 0.2827, 0.7131, 0.9268], ["C", "2a", 0.3395, 0.9318, 0.4665], ["C", "2a", 0.3473, 0.9041, 0.1902], ["H", "2a", -0.01, 0.8343, 0.4438], ["H", "2a", 0.1033, 0.5877, 0.2706], ["H", "2a", 0.0683, 0.9419, 0.1983], ["H", "2a", 0.1114, 0.0249, 0.8977], ["H", "2a", 0.1409, 0.1234, 0.1019], ["H", "2a", 0.1872, 0.5915, 0.8824], ["H", "2a", 0.2595, 0.5743, 0.6503], ["H", "2a", 0.2964, 0.4927, 0.0653], ["H", "2a", 0.3092, 0.7421, 0.4627], ["H", "2a", 0.3507, 0.3477, 0.3607], ["H", "2a", 0.3372, 0.0918, 0.9386], ["H", "2a", 0.3605, 0.7643, 0.2501], ["H", "2a", 0.3717, 0.9792, 0.5495], ["H", "2a", 0.4118, 0.6581, 0.9132], ["H", "2a", 0.4217, 0.0619, 0.2199], ["H", "2a", 0.457, 0.9618, 0.4329], ["O", "2a", 0.1177, 0.7605, 0.0689], ["O", "2a", 0.414, 0.8198, 0.1012], ["O", "2a", 0.4367, 0.9008, 0.7431], ["S", "2a", 0.2717, 0.0233, 0.759]], "relaxed_in": "r²SCAN+rVV10", "starting_structure": "a measured one from the Crystallography Open Database"}, "ground_state": {"method": "r²SCAN+rVV10", "program": "our DFT code", "energy_above_hull_meV_per_atom": 191, "magnetic_order": "none"}, "notes_on_the_results": {"notes": ["The remaining notes are on the crystal's structure and ground state.", "Its volume ends 6% smaller than in the measured structure from which it began. The calculation leaves out thermal and zero-point expansion."]}, "run_times": {"this_property": ["Our DFT code, r²SCAN+rVV10 single point with density of states (64 atoms, 60 k-points, 400-point k-mesh for the density of states): 3.0 min on 16 vCPUs (AMD EPYC)."]}}